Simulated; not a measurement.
{"formula": "BeCoSi2O6", "space_group": "Ibam", "property": "band gap", "method": {"name": "HSE06, without phonons or spin–orbit coupling", "program": "dft", "known_error": "In our tests on 44 magnetic insulators of 3d metals, HSE06 missed the measured gap, mostly an edge of absorption, by 0.7 eV on average, and was usually too wide."}, "notes": ["Excitations within a partly filled d shell can absorb light far below this gap.", "Coordinates of k are in the reciprocal axes of the conventional cell.", "The remaining notes are on the crystal's structure and ground state.", "r²SCAN+U can choose the wrong magnetic order, or give one to a crystal that really has none."], "structure": {"cell": {"a": 5.194, "b": 10.642, "c": 8.894}, "sites": [["Be", "4a", 0, 0, 0.25], ["Co", "4b", 0.5, 0, 0.25], ["Si", "8j", 0.2281, 0.1652, 0], ["O", "8j", 0.0175, 0.2769, 0], ["O", "16k", 0.2039, 0.0809, 0.1504]], "relaxed_in": "r²SCAN+U (U = 2.3 eV on Co)", "starting_structure": "a calculated one from the Alexandria database"}, "values": {"band_gap_eV": 5.05, "gap_type": "indirect", "valence_top_at": "zone-boundary point k = (0.5, 0.5, 0)", "conduction_bottom_at": "Γ", "least_direct_gap_eV": 5.14, "least_direct_gap_at": "zone-boundary point k = (0.5, 0.5, 0)", "sizes_of_the_largest_moments_within_atomic_spheres_μB": {"Co": 2.55}}, "ground_state": {"method": "r²SCAN+U", "program": "dft", "energy_above_hull_meV_per_atom": 16, "band_gap_eV": 3.94, "magnetic_order": "antiferromagnetic"}, "run_times": {"this_property": ["HSE06 single point (20 atoms, 32 k-points, spin-polarised): 56 s on 16 vCPUs (Intel Xeon)."]}}